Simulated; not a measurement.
{"formula": "Mg8Cu2Ag", "space_group": "C2/m", "property": "plasma frequency and Fermi velocity", "method": {"name": "r²SCAN", "program": "The DFT code and BoltzTraP2 26.3.1", "known_error": "In our tests on 28 metals, its plasma frequencies missed the measured ones by 13% in the median and were mostly too high, most of all in the magnets Fe and FeSn, at 1.7 and 2.6 times the measured."}, "notes": ["BoltzTraP2 interpolated the bands from 12548 irreducible k-points. The sums over the Fermi surface are at 300 K, without spin–orbit coupling. The plasma frequency is Drude's, unscreened. All electrons are taken to have one mean free path λ, which isn't calculated. Correlations that make electrons heavier are left out."], "values": {"plasma_frequency_eV": 6.41, "rms_fermi_velocity_1e5_m_per_s": 10.2, "resistivity_times_mean_free_path_1e-16_ohm_m2": 12.9, "lowest_plasma_frequency_eV": 6.17, "highest_plasma_frequency_eV": 6.71, "resistivity_times_mean_free_path_along_best_axis_1e-16_ohm_m2": 11.7, "resistivity_times_mean_free_path_along_worst_axis_1e-16_ohm_m2": 13.6}, "structure": {"cell": {"a": 9.785, "b": 4.495, "c": 9.489, "beta": 98.32}, "sites": [["Mg", "4i", 0.1235, 0, 0.605], ["Mg", "4i", 0.1674, 0, 0.2985], ["Mg", "4i", 0.2722, 0, 0.906], ["Mg", "4i", 0.4534, 0, 0.194], ["Cu", "4i", 0.3917, 0, 0.5498], ["Ag", "2a", 0, 0, 0]], "relaxed_in": "r²SCAN", "starting_structure": "a calculated one from the Alexandria database"}, "ground_state": {"method": "r²SCAN", "program": "dft", "energy_above_hull_meV_per_atom": 64, "magnetic_order": "none"}, "notes_on_the_results": {"notes": ["The plasma frequency is 6.71 eV along b, 6.33 normal to the ab plane and 6.17 along a, with a root mean square of 6.41. On their own k-mesh, these sums have 0.28 states per eV and atom at the Fermi level.", "The resistivity times λ is 11.7 × 10⁻¹⁶ Ω m² along b, 13.4 at 17° from a and 13.6 at 17° from the normal to the ab plane, with a harmonic mean of 12.9.", "The remaining notes are on the crystal's structure and ground state.", "The crystal's relaxation began in space group P-1 with 11 atoms in the primitive cell, and ended within 0.03 Å of the higher symmetry of space group C2/m."]}, "run_times": {"this_property": ["r²SCAN single point with band energies, 20 runs (11 atoms, 252 k-points): from 12 s (bands at 320 k-points) to 78 s (bands at 1,365 k-points) on 16 vCPUs, summing to 13 min.", "BoltzTraP2, band interpolation and Boltzmann transport, 3 runs (11 atoms, 7 bands): from 14 s (217 irreducible k-points) to 25 s (1,497 irreducible k-points) on 4 vCPUs (AMD EPYC), summing to 62 s.", "BoltzTraP2, band interpolation and Boltzmann transport, 2 runs (11 atoms, 7 bands): 43 s (4,093 irreducible k-points) and 7.6 min (12,548 irreducible k-points) on 32 vCPUs (Intel Xeon).", "Together these used 8.0 vCPU-hours."]}}